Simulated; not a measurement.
{"property": "adsorption energy", "adsorbate": "RuCp2", "adsorbate_name": "bis(cyclopentadienyl)ruthenium", "adsorbate_formula": "C10H10Ru", "surface": "bare anatase TiO₂(101)", "series": ["Adsorption of compounds of Ru on bare anatase TiO₂(101), changing the ligands", "Adsorption of the compounds MCp2 on bare anatase TiO₂(101), changing the central atom M", "Adsorption of RuCp2 on bare oxides, changing the oxide", "Adsorption of RuCp2 on bare TiO₂ and SrTiO₃, changing the form and face"], "definition": "The energy of the slab with one adsorbate, less those of the relaxed clean slab and the free adsorbate, so that a negative one means binding. It has no zero-point, thermal or spin–orbit term.", "method": "Plane-wave PAW DFT, with a dipole correction and Gaussian smearing of 0.01 eV, extrapolated to none. r²SCAN+rVV10 relaxed the slabs at a cutoff of 570 eV with the Γ point. rev-vdW-DF2, RPBE-D3, HSE06-D3 and ωB97M-V are self-consistent single points on those structures, at 510 eV (570 for ωB97M-V). D3 is the dftd3 library's, with zero damping for RPBE and Becke–Johnson damping for HSE06. The free adsorbate is in a box, at Γ, relaxed from a conformer that the learned potential OrbMol chose. The DFT code's cutoffs are the middle of a smooth edge, and its single points have its search for lower electronic states. The slab's runs have no spin, and that with the adsorbate was tested for a magnetic state.", "slab": "The slab was cut from the bulk crystal, with 4 corrugated layers, of which the lowest is held. Its back is bare and relaxed. Its cell has 96 O and 48 Ti, and one adsorbate on one side, which is 0.86 per nm².", "search": "The learned potential PET-MAD with D3 and another learned potential proposed poses from 240 starts and 48 further moves. DFT took a few steps in 14 trials, and went on to relax 4. The search was for the whole molecule, and didn't look for its reactions, whose products may lie much lower. A further search with PET-MAD, from 80 more starts, let the molecule's ligands slip on its metal, and DFT's trials include its best whole poses. Starts were put in contact, so a barrier may lie between the gas and a structure here.", "known_errors": "Against 25 measured energies of small molecules on bare MgO, TiO₂ and ZnO, r²SCAN+rVV10 passed our check. It missed them by 0.12 eV on average (20% of their mean), always binding too strongly, and changes between like cases by 0.08 eV (23%). The other methods' errors in the energies were 9% in rev-vdW-DF2, 17% in RPBE-D3, 24% in HSE06-D3 and 19% in ωB97M-V. None of those adsorbates had Ru, so this case counts as unchecked. In 76 adsorptions of molecules on silicon and, less often, its oxide and nitride, mostly weak ones, the mean differences from our values corrected to CCSD(T) were 8% (0.05 eV) for r²SCAN+rVV10, 10% for rev-vdW-DF2, 12% for ωB97M-V, 15% for RPBE-D3 and 17% for HSE06-D3. In 70 random cases, two searches that were at least as thorough as this one differed by over 0.05 eV in five (by up to 1.2 eV, or about 50%), and in a sixth only one of them found a minimum with the molecule whole. So a lower structure is missed in a few per cent or more. In 25 cases, 1.3 to 2 times the area moved the energy by 0.02 eV on average (1%), and 0.19 at most. In 27 cases on nine crystalline faces, a slab half as thick again moved it by 0.01 eV on average (1%) and 0.08 at most, but on rutile TiO₂(110) the thickness moved it by up to 0.3 eV (12%).", "adsorption_energy_eV": {"r²SCAN+rVV10": -0.67, "rev-vdW-DF2": -0.53, "RPBE-D3": -0.63, "HSE06-D3": -0.79, "ωB97M-V": -0.7}, "agreement": "The 5 functionals agree on the sign. They span 0.26 eV, or 39% of r²SCAN+rVV10's value.", "log10_of_the_desorption_rate_per_s": {"about": "Only an estimate, which takes the binding energy for the barrier. Its prefactor of 1e16 per second is assumed, and could be off by two or three powers of ten. Each 0.1 eV of error in the energy is about another, and r²SCAN+rVV10 mostly binds too strongly, so the true rate is probably higher, and may lie outside the range. A reaction may come first.", "150 °C": {"r²SCAN+rVV10": 8, "range_over_the_functionals": [7, 10]}, "300 °C": {"r²SCAN+rVV10": 10, "range_over_the_functionals": [9, 11]}}, "in_r²SCAN+rVV10": {"geometry": {"about": "A bond here is a distance within 0.4 Å of the sum of two covalent radii, or 0.3 Å with H, and a partial one within about 0.7 Å.", "binding": "Its C is near enough to the surface's Ti for a long or partial bond.", "bonds_to_the_surface": {"adsorbate C (which had bonds to 2 C, 1 H and 1 Ru) to surface Ti (which had bonds to 5 O)": {"ang": [2.86], "bond_index_ICOBI": [0.06]}}, "height_of_its_lowest_C_over_the_outermost_O_ang": 1.78, "its_most_changed_bonds_free_and_adsorbed_ang": {"C–C": [[1.429, 1.441], [1.429, 1.438], [1.429, 1.426], [1.429, 1.426]], "Ru–C": [[2.177, 2.166], [2.177, 2.167], [2.178, 2.186], [2.178, 2.181]]}, "largest_move_in_the_slab_but_for_H_ang": {"Ti": 0.09}, "shortest_distance_to_its_periodic_images_ang": 4.85}, "parts_of_the_energy_eV": {"straining_the_slab": 0.07, "straining_the_adsorbate": 0.02, "between_its_periodic_images_without_the_slab": -0.01, "joining_the_two_in_those_shapes": -0.75}, "rVV10's_term_within_the_whole_eV": -0.39, "bader_charges_e": {"net_on_the_adsorbate's_atoms": 0.05, "at_its_closest_bonds_before_and_after": {"adsorbate C (which had bonds to 2 C, 1 H and 1 Ru)": [-0.11, -0.22], "surface Ti (which had bonds to 5 O)": [2.29, 2.3]}}, "dipole_of_the_free_adsorbate_debye": 0.0, "shift_of_the_vacuum_level_on_adsorption_eV": -0.48, "structure": {"about": "In Å, from the slab's nearest atom, with z along the outward normal.", "cell_ang": [[11.325, 0.0, 0.0], [0.0, 10.247, 0.0], [0.0, 0.0, 34.0]], "adsorbate": ["Ru -1.96 2.22 3.96", "C -1.88 2.25 1.79", "C -1.13 3.36 2.32", "C -2.03 4.20 3.04", "C -3.33 3.62 2.97", "C -3.24 2.41 2.22", "H -1.48 1.39 1.27", "H -0.07 3.54 2.17", "H -1.77 5.13 3.52", "H -4.23 4.02 3.41", "H -4.05 1.73 1.99", "C -0.42 1.47 5.30", "C -1.16 0.37 4.77", "C -2.52 0.51 5.19", "C -2.62 1.70 5.97", "C -1.32 2.29 6.04", "H 0.63 1.65 5.17", "H -0.76 -0.42 4.16", "H -3.33 -0.16 4.95", "H -3.52 2.08 6.43", "H -1.07 3.20 6.57"], "nearest_atoms_of_the_slab": ["O 0.00 0.00 0.00", "O -3.76 0.00 0.00", "O -1.88 1.56 -1.42", "Ti -1.88 3.51 -0.77", "O 0.02 3.00 -0.65", "O -3.78 3.02 -0.69", "O -1.90 5.15 0.04", "Ti 0.01 1.18 -1.43", "O 1.89 5.11 0.02", "Ti -3.76 1.18 -1.43", "Ti 1.90 3.50 -0.87", "Ti -5.66 3.51 -0.87", "O -5.66 1.55 -1.41", "O -5.65 5.11 0.01"]}}, "orbital_levels_from_the_vacuum_eV": {"about": "A thin slab's edges differ from a thick crystal's, and may be those of either face. An empty level within 1.2 eV of the vacuum is left out.", "r²SCAN+rVV10": {"clean_slab_over_the_whole_zone": {"highest_filled": -7.73, "lowest_empty": -4.96}, "free_adsorbate": {"highest_filled": -4.82}, "clean_slab_on_the_mesh": {"highest_filled": -7.85, "lowest_empty": -4.96}, "with_the_adsorbate_on_the_mesh": {"highest_filled": -4.98, "lowest_empty": -4.49, "shares_of_those_on_the_adsorbate": [1.0, 0.0]}}, "HSE06": {"clean_slab_over_the_whole_zone": {"highest_filled": -8.46, "lowest_empty": -4.55}, "free_adsorbate": {"highest_filled": -5.63}, "clean_slab_on_the_mesh": {"highest_filled": -8.58, "lowest_empty": -4.55}, "with_the_adsorbate_on_the_mesh": {"highest_filled": -5.78, "lowest_empty": -4.12, "shares_of_those_on_the_adsorbate": [1.0, 0.0]}}}, "runs_below": "They are those on the slab with its adsorbate, and any that ran out of memory. The references' had like inputs, and are left out with their warnings. The first steps were stopped after six on purpose, which the DFT code can call a failure.", "run_times": ["relaxations with a learned potential, and not DFT (165 atoms): 46 s on one shared H100.", "search for poses with the learned potential PET-MAD-S 1.6.0 and D3, 2 runs (165 atoms): 2,085 to 2,349 s each on 16 vCPUs (AMD EPYC).", "r²SCAN+rVV10 first steps from several poses in the DFT code, 4 runs (165 atoms): 342 to 758 s each on 8 vCPUs (AMD EPYC).", "r²SCAN+rVV10 relaxation, 6 runs (165 atoms): 78 to 500 s each on 8 vCPUs (AMD EPYC).", "r²SCAN+rVV10 single point, 2 runs (165 atoms): 246 to 495 s each on 8 vCPUs (AMD EPYC).", "rev-vdW-DF2 and RPBE single points (165 atoms): 73 s on 8 vCPUs (AMD EPYC).", "HSE06 single point (165 atoms): 18 s on one H200.", "ωB97M-V single point (165 atoms): 34 s on one H200."]}